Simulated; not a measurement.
{"formula": "In2Se2S", "space_group": "I4_1md", "property": "refractive index and optical absorption", "method": {"name": "r²SCAN+rVV10 by independent particles, moved to HSE06's gap, without excitons, local fields, phonons or spin–orbit coupling", "program": "dft", "known_error": "In our tests on 54 crystals with direct gaps over 1.2 eV, it missed the refractive index measured below the gap by 3% on average, while Abbe numbers were about a quarter too high, and absorption near the edge was often only half the measured."}, "notes": ["The onsets share the error of HSE06's gap. In our tests on 150 semiconductors to which it gave 1 to 4 eV, HSE06 missed the measured gap by 0.3 eV on average, and was up to about 1 eV too narrow in ionic ones.", "The remaining notes are on the crystal's structure and ground state.", "The gap in r²SCAN+rVV10 is typically 20 to 30% too narrow, by our tests."], "caution": "Some of these results are doubtful; see the notes after them.", "values": {"refractive_index_at_long_wavelengths": 2.28, "electronic_permittivity": 5.21, "refractive_index_at_589_nm": 2.45, "refractive_index_at_589_nm_by_polarisation": {"across c": 2.46, "along c": 2.44}, "birefringence_at_long_wavelengths": 0.02, "birefringence_at_589_nm": 0.018, "abbe_number": null, "onset_of_direct_absorption_at_1_per_μm_eV": 2.39, "onset_above_band_gap_eV": 0.04, "onset_of_direct_absorption_at_10_per_μm_eV": 3.44, "direct_absorption_at_589_nm_per_μm": 0, "efficiency_of_an_ideal_solar_cell_0.5_μm_thick_by_direct_absorption_percent": 13.8}, "structure": {"cell": {"a": 7.421, "c": 11.953}, "sites": [["In", "8b", 0, 0.2388, 0], ["Se", "8b", 0, 0.24, 0.2171], ["S", "4a", 0, 0, 0.6297]], "relaxed_in": "r²SCAN+rVV10", "starting_structure": "a calculated one from the Alexandria database"}, "ground_state": {"method": "r²SCAN+rVV10", "program": "dft", "energy_above_hull_meV_per_atom": 86, "magnetic_order": "none"}, "notes_on_the_results": {"notes": ["Every transition is moved up by 0.53 eV, which makes the least direct gap 2.35 eV, as in HSE06. That is also its band gap.", "The transition across r²SCAN+rVV10's least direct gap, at Γ, is allowed: its Kane energy 2|p|²/m is 3.76 eV, as a mean over polarisations (5.6 across c and 0.00 along c). That is summed over the 2 transitions within about 0.03 eV of the lowest.", "Some polarisation reaches 1 per μm at 2.37 eV, and at 2.98 eV all of them do, a spread of 0.61 eV. By axis, it is first reached at 2.37 eV across c and 2.98 eV along c.", "Up to 9 eV, the mean ε₂, smoothed, has peaks of 8.0 at 5.1 eV and 9.0 at 6.0 eV.", "The mean index rises by 0.1661 from 656 to 486 nm, for an Abbe number of 8.8, which doesn't count, since the crystal absorbs at or near those wavelengths.", "Sunlight (AM1.5G) offers 8.2 mA/cm² above the band gap of 2.35 eV, of which a film 500 nm thick on a mirror, with no reflection at its front, absorbs 7.3. With only the radiative loss of a perfect absorber with that gap, a film's efficiency would be 13.8%.", "Spin–orbit coupling, which is left out, narrows the band gap by 0.06 eV, and may move the onsets by as much."]}, "run_times": {"this_property": ["HSE06 single point with band energies (10 atoms, 3×3×3 k-mesh, bands at 2 k-points): 32 s on 16 vCPUs (AMD EPYC).", "r²SCAN+rVV10 single point with independent-particle optics, 2 runs (10 atoms, 75 k-points): 38 s (1 k-point for the optics, 21 empty bands) and 4.0 min (57 empty bands) on 4 vCPUs (AMD EPYC).", "Together these used 27 vCPU-minutes."]}}